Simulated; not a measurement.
{"formula": "Mg3HgS4", "space_group": "P-43m", "property": "lattice thermal conductivity", "of": {"temperature_K": 600}, "method": {"name": "the phonons' Boltzmann equation with three-phonon, four-phonon and isotope scattering, and wave-like tunnelling between branches, on forces from r²SCAN", "program": "The DFT code, phono3py 4.13 and FourPhonon 1.3, with our own scripts for the force constants", "known_error": "In our tests near 300 K, some in PBEsol, crystals that were too anharmonic for this method or had imaginary modes came out at 0.3 to 4 times the measured value."}, "notes": ["Mg and Hg are ordered here on sites with like surroundings, over which a real sample may mix them at random. The conductivity is the ordered model's. Scattering by disorder is left out, so the disordered alloy's may be several times lower, above all where it mixes unlike masses.", "Wavevectors q are in the reciprocal axes of the conventional cell.", "The values leave out spin–orbit coupling.", "The remaining notes are on the crystal's structure and ground state.", "The gap in r²SCAN is typically 20 to 30% too narrow, by our tests."], "caution": "Some of these results are doubtful; see the notes after them.", "structure": {"cell": {"a": 5.724}, "sites": [["Mg", "3c", 0, 0.5, 0.5], ["Hg", "1a", 0, 0, 0], ["S", "4e", 0.2587, 0.2587, 0.2587]], "relaxed_in": "r²SCAN", "starting_structure": "a calculated one, made by putting other elements into a structure from the Materials Project or the Crystallography Open Database and relaxing it with the learned potential PET-OMat"}, "values": {"conductivity_W_per_m_K": null}, "ground_state": {"method": "r²SCAN", "program": "dft", "energy_above_hull_meV_per_atom": 34, "magnetic_order": "none"}, "notes_on_the_results": {"notes": ["The conductivity isn't settled, since in displacements as large as thermal motion's at 600 K the cubic forces are 32.0% of the harmonic ones, and we trust force constants of the lattice at rest only up to 30%. Its phonons' widths are on average 4.0% of their frequencies. The fitted force constants give no imaginary phonon.", "The solution itself came to 2.35 W/(m K), as a mean over directions. That and the figures below may be far off, and count as no values. In our tests, crystals that were too anharmonic mostly came out at 0.4 to 0.9 times their measured conductivities, but CuI at 4 times. The force constants were fitted to the forces in 78 randomly displaced supercells, with Born charges found by perturbation theory with r²SCAN.", "The heat capacity is 1.72 MJ/(m³ K). In displacements as large as classical thermal motion's, the cubic forces are 32% of the harmonic ones. The strongest bonds set that figure, which says little of a loosely held atom. Over all the modes, most of which carry little heat, the phonons' widths are on average 4.0% of their frequencies, and would be 2.5% without four-phonon scattering. Four-phonon collisions make 36% of the scattering of those that carry the heat.", "Half of the heat is carried by phonons below 98 cm⁻¹, and nine tenths below 167, in a spectrum that reaches 405. Half is carried by free paths of over 7.6 nm, in modes that hold 3.5% of the heat capacity. Half is carried by phonons that are faster than 2.4 km/s, and half by those that live longer than 2.6 ps. These medians follow whichever modes still carry the heat, so more scattering can raise them.", "By frequency, in steps of 25 cm⁻¹ from zero, the shares of the heat are 20, 11, 2, 18, 22, 14, 4, 3, 1 and 0%, with 5% above 250. By branch, counted from the lowest at each wavevector, the first 6 carry 13, 9, 8, 4, 12 and 18%, and the other 18 together 36%.", "These are the 8 modes with the largest shares of the heat on this mesh of 1,331 wavevectors, each with its number of equivalent wavevectors, its frequency, speed and lifetime, and their joint share: branch 3 at q = (1/11, 0, 0), ×6, 23 cm⁻¹, 3.9 km/s, 38 ps, 5.0%; branch 2 at q = (1/11, 0, 0), ×6, 14 cm⁻¹, 2.5 km/s, 71 ps, 3.7%; branch 1 at q = (1/11, 0, 0), ×6, 14 cm⁻¹, 2.5 km/s, 71 ps, 3.7%; branch 1 at q = (2/11, 1/11, 0), ×24, 22 cm⁻¹, 2.1 km/s, 21 ps, 2.1%; branch 1 at q = (1/11, 1/11, 0), ×12, 12 cm⁻¹, 1.6 km/s, 47 ps, 1.8%; branch 3 at q = (1/11, 1/11, 0), ×12, 33 cm⁻¹, 3.1 km/s, 12 ps, 1.8%; branch 2 at q = (1/11, 1/11, 0), ×12, 22 cm⁻¹, 2.4 km/s, 18 ps, 1.6%; branch 7 at q = (3/11, 2/11, 1/11), ×48, 128 cm⁻¹, 3.9 km/s, 2.4 ps, 1.6%. The modes nearest Γ also stand for the longer waves that the mesh misses, so their shares, and those of the lowest frequencies, depend on the mesh. The four-phonon rates are sampled at random, so the lifetime and share of a mode that is scattered mostly that way can be far off.", "It would be 61% higher without four-phonon scattering, 1% higher with one isotope of each element, and 1% lower by relaxation times, which treat every collision as resisting the flow. Tunnelling between modes gives 11% of it, or 0.27 W/(m K), which is left out of the shares of the heat above. Our own correction for the longest sound waves, which phono3py's mesh samples poorly, gives 7% of the conductivity. In grains of 100 nm, whose walls scatter every phonon, it is 1.99 W/(m K), or 85% as much. Of the heat in those grains, tunnelling aside, half is carried below 105 cm⁻¹ and nine tenths below 176, and the lowest three branches carry 21%. Tunnelling isn't calculated again for the mean values without four-phonon scattering, with one isotope of each element and in grains, but is held at 0.27 W/(m K).", "By the fitted force constants, the lowest optical mode at Γ is 56 cm⁻¹, with 41% of its kinetic energy on Hg, 33% on S and 26% on Mg; and the lowest mode of the waves that double the cell, at R, is 35 cm⁻¹, with 88% of its kinetic energy on Hg. Under 40 cm⁻¹ the fit can be off by tens of cm⁻¹, and can hide a weak instability.", "At 600 K its phonons are strongly damped. Heat then also shifts their frequencies, which is left out, and can change the value by a third or more.", "A separate calculation of its harmonic spectrum, by frozen waves, found no imaginary mode at its own wavevectors."]}, "run_times": {"this_property": ["Drawing of randomly displaced supercells: 1 s on 4 vCPUs (AMD EPYC).", "r²SCAN single point, 36 runs: from 8 s (32 atoms, 12 k-points) to 18 s (40 atoms, 16 k-points) on 16 vCPUs (AMD EPYC), summing to 6.3 min.", "r²SCAN single point, 46 runs: from 12 s (24 atoms, 12 k-points) to 26 s (40 atoms, 6 k-points) on 4 vCPUs (AMD EPYC), summing to 14 min.", "r²SCAN DFPT permittivity and Born charges with their ground state (8 atoms, 5×5×5 k-mesh, further k-points of its own for the field's response): 29 s on 4 vCPUs (AMD EPYC).", "phono3py and FourPhonon, phonon Boltzmann transport with three-phonon scattering and randomly sampled four-phonon processes, after a fit of force constants to given forces (8 atoms, 1,331 three-phonon q-points): 54 s on 16 vCPUs (AMD EPYC).", "Together these used 2.9 vCPU-hours."]}}